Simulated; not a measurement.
{"step": "Ti(CH3CH(CH3)O)* + H* → Ti* + CH3CH(CH3)OH*", "face": "C54-TiSi₂(111)", "about": "Part of a network of reactions for the thermal atomic layer deposition of TiSi2 on itself. The slab was cut from the crystal at rev-vdW-DF2's lattice (a = 4.805, b = 8.267, c = 8.541 Å), and is 6.9 Å thick, with its lowest 42% of atoms held and Si outermost. In rev-vdW-DF2 it had the lowest surface energy of 26 endings of 9 low-index faces that aren't polar, each in its smallest cell, at chemical potentials midway between those of the film's equilibria with its two neighbouring solids. In rev-vdW-DF2's tests of this slab with Cl, CO and an adatom, a finer k-mesh than the energies' moved an energy of adsorption by up to 0.01 eV (1.1%), a wider cell (where the site was the same) by 0.006 eV (0.5%), and more held layers by 0.04 eV (3.5%), where the percentages are of those energies' mean size. The film is taken to be this form of the crystal, though it may grow in another, or be amorphous.", "method": "Plane-wave PAW DFT in our DFT code. rev-vdW-DF2 made the structures and vibrations, from starts that learned potentials proposed, and r²SCAN+rVV10, optB88-vdW and RPBE are single points on those structures. optB88-vdW is close kin to rev-vdW-DF2, so their agreement shows little, and RPBE has no dispersion, so it binds large fragments too weakly. A star marks what is adsorbed. Each fragment is alone in its cell on a clean face, where a film that grows is crowded and rough. Energies are electronic, with no zero-point energy unless they say so. The slab is Ti24Si48, with its lowest 30 atoms held, in a cell of 1.36 nm² by 25 Å, with a dipole correction. Its k-mesh is 2×2 shifted for structures and 3×3 for energies, which are extrapolated from a Gaussian smearing of 0.2 eV. Each energy had a search for lower electronic states. rev-vdW-DF2's also tested for a magnet, and the other methods have spin only where it found one. Wavenumbers are with the slab held still, so by the reduced mass the stretch of a bond to one of its atoms is too low, by up to about half where that atom is much the lighter. Reactants and products are each at their lowest found, and apart, from runs that aren't among those timed here. Atoms count as bonded within 1.22 times the sum of their covalent radii plus 0.1 Å, and hollows of different stacking aren't told apart.", "search": "The learned potential PET-MAD began 36 scans and 80 guesses with the bonds half made, and refined the lowest. Another learned potential climbed from 32 copies of the lowest tops. DFT tried 2 of the lowest paths, and a lower one may exist. Moves between sites and conformers are taken to be faster than the step. One calculator jumped between all these structures, which is the likely cause of any warning on its trajectory's energy.", "known_errors": ["Against 15 barriers of small molecules on Ru, Rh, Ir and NiAl, derived from measurements (three are those of functionals that match molecular beams, one of them RPBE), the mean absolute error was 0.41 eV (46% of the mean size) in rev-vdW-DF2, 0.50 (55%) in r²SCAN+rVV10, 0.35 (39%) in optB88-vdW and 0.16 (18%) in RPBE. On average rev-vdW-DF2 put the 7 from the gas 0.56 eV (77%) too low, the 5 splittings on the surface 0.29 eV (31%) too low and the 3 recombinations 0.28 eV (22%) too high. In rev-vdW-DF2, 29 differences between them of over 0.2 eV (0.87 on average) were 58% off, and 86% had the right sign. So rev-vdW-DF2 missed our pass mark (0.2 eV and 25%, with differences under 50% off and 85% right in sign). RPBE met it. Trends between faces are barely tested. No measured case had a halogen, a precursor or a large ligand, or was on Mo or a silicide.", "In all 26 whole reactions that were checked against tabulated enthalpies (of metal halides, carbonyls and RuO₄), all four methods put the way from the gaseous precursor to the film too far uphill, by a mean 1.6 to 1.9 eV a molecule (47% to 57% of the mean size). Their spread doesn't show this error, and how it's shared among the steps is unknown.", "A random 162 steps were searched again on PET-MAD alone, about three times as hard and from another seed. In rev-vdW-DF2 its top was over 0.1 eV lower (about 14% of a typical barrier) in 24, and that much higher in 11. Only 10 of the lower ones were converged saddles that lead to the products, and those were at most 0.5 eV lower.", "As a test of the program alone, VASP made r²SCAN+rVV10 single points on the same structures for 1099 steps of smaller fragments without spin. Its barriers differed from our DFT code's by a mean 0.004 eV (0.6% of their mean size), and by at most 0.03."], "outcome": "The top is a saddle that was converged on DFT's forces, with a negative curvature along its mode. DFT relaxations from its two sides gave the structures before and after it. Those could stop at 0.05 eV/Å, so either may be a shelf and no true minimum. It's the highest point of a path of several stages, not all of which DFT followed.", "top_above_the_reactants_eV": {"rev-vdW-DF2": 1.87, "r²SCAN+rVV10": 1.88, "optB88-vdW": 1.91, "RPBE": 1.78, "range": "0.13 eV, 7% of their mean size (0.04 eV without RPBE)"}, "reaction_energy_eV": {"rev-vdW-DF2": 1.78, "r²SCAN+rVV10": 1.79, "optB88-vdW": 1.83, "RPBE": 1.79, "range": "0.05 eV, 3% of their mean size (0.05 eV without RPBE)", "signs": "agree"}, "rates": {"about": "By transition-state theory, at kT/h over the highest in free energy of the top and the two sides, with no tunnelling, diffusion or count of equivalent paths. Where two fragments meet, a constant is per site, and is to be multiplied by both coverages. The adsorbate's atoms vibrate harmonically on a rigid slab, with imaginary modes and those under 50 cm⁻¹ raised to that, which understates the entropy of what is loosely bound.", "°C": [200, 300, 400], "forward": {"rev-vdW-DF2_zero_point_change_to_the_top_eV": 0.1, "rev-vdW-DF2_prefactor_over_the_top_at_300_°C_per_s": "6.4e+12", "log10_rate_constant_per_s": {"rev-vdW-DF2": [-8.2, -4.5, -1.9], "r²SCAN+rVV10": [-8.4, -4.6, -2.0], "optB88-vdW": [-8.7, -4.9, -2.2], "RPBE": [-7.3, -3.7, -1.3], "range": [1.4, 1.2, 0.9], "range_without_RPBE": [0.5, 0.4, 0.3]}}, "backward": {"rev-vdW-DF2_zero_point_change_to_the_top_eV": 0.0, "rev-vdW-DF2_prefactor_over_the_top_at_300_°C_per_s": "2.3e+12", "log10_rate_constant_per_s": {"rev-vdW-DF2": [11.5, 11.7, 11.8], "r²SCAN+rVV10": [11.4, 11.6, 11.7], "optB88-vdW": [11.6, 11.7, 11.8], "RPBE": [12.5, 12.5, 12.5], "range": [1.1, 0.9, 0.8], "range_without_RPBE": [0.2, 0.1, 0.1]}}}, "in_rev-vdW-DF2": {"apart": {"Ti(CH3CH(CH3)O)*": "Ti to 4 Si and 2 Ti", "H*": "H to 1 Si and 1 Ti", "Ti*": "Ti to 4 Si and 2 Ti", "CH3CH(CH3)OH*": "O to 1 Si"}, "along_the_path": {"before": {"eV_against_the_top_on_the_structures_mesh": -0.83, "parting_Ti1–O12_Å": 2.12, "forming_O12–H13_Å": 0.98, "bonded": "Ti to 4 Si and 2 Ti"}, "top": {"eV_against_the_top_on_the_structures_mesh": 0.0, "parting_Ti1–O12_Å": 3.35, "forming_O12–H13_Å": 0.98, "bonded": "Ti to 4 Si and 2 Ti"}, "after": {"eV_against_the_top_on_the_structures_mesh": -0.17, "parting_Ti1–O12_Å": 4.05, "forming_O12–H13_Å": 0.99, "bonded": "Ti to 4 Si and 2 Ti; O to 1 Si"}}, "at_the_top": {"bonds_to_the_slab_Å": {"Ti1–Ti(s)": [2.52, 3.21], "Ti1–Si(s)": [2.56, 2.57, 2.64, 2.69]}, "own_bonds_Å": {"C2–C6": 1.52, "C6–C8": 1.52, "C6–O12": 1.47}, "bader_charge_e": 0.95, "bader_charges_e": {"Ti1": 0.97, "C2": 0.03, "C6": 0.44, "C8": 0.01, "O12": -1.09}, "work_function_eV": {"clean": 4.68, "with_it": 3.72}, "d_band_centre_of_the_bonded_atoms_when_clean_eV": 1.08, "moment_of_the_cell_μB": 0.7, "largest_move_of_a_slab_atom_Å": 0.18, "wavenumbers_cm-1": "18i 48 57 62 82 122 183 201 212 224 263 362 372 434 468 786 903 908 919 1030 1123 1138 1228 1323 1354 1357 1371 1426 1431 1446 1451 2921 2932 2944 2995 3008 3016 3024 3595", "structure_Å": "Ti1 0.00 0.00 0.55; C2 2.35 -1.83 4.54; H3 1.80 -2.56 5.16; H4 3.33 -1.66 5.01; H5 1.80 -0.88 4.55; C6 2.53 -2.35 3.13; H7 3.05 -1.60 2.51; C8 3.27 -3.67 3.05; H9 2.73 -4.45 3.62; H10 4.28 -3.57 3.48; H11 3.37 -4.00 2.01; O12 1.22 -2.46 2.48; H13 0.78 -3.28 2.77; Ti(s) -0.19 0.12 -1.95; Ti(s) 2.74 -0.61 -1.00; Si(s) 1.61 1.67 -0.50; Si(s) -1.14 -2.11 -0.54; Si(s) -1.98 1.57 0.08; Si(s) 1.19 -2.36 0.08"}}, "run_times": ["a search for a fragment's poses with the learned potential PET-MAD (84 atoms): 510 s on 16 vCPUs (AMD EPYC).", "a search for a step's saddles with the learned potential PET-MAD (85 atoms): 3,381 s on 16 vCPUs (AMD EPYC).", "rev-vdW-DF2 search for a saddle and its ends in our DFT code, with the learned potential PET-MAD choosing the steps (85 atoms): 6,873 s on 16 vCPUs (AMD EPYC).", "rev-vdW-DF2 relaxation of a slab in our DFT code (72 atoms): 25 s on 16 vCPUs (AMD EPYC).", "rev-vdW-DF2 single point on a slab in our DFT code, with a search for lower electronic states, 3 runs (72 to 85 atoms): 14 to 272 s each on 16 vCPUs (AMD EPYC).", "r²SCAN+rVV10 single point on a slab in our DFT code, with a search for lower electronic states, 2 runs (72 to 85 atoms): 85 to 392 s each on 16 vCPUs (AMD EPYC).", "optB88-vdW single point on a slab in our DFT code, with a search for lower electronic states, 2 runs (72 to 85 atoms): 27 to 260 s each on 16 vCPUs (AMD EPYC).", "RPBE single point on a slab in our DFT code, with a search for lower electronic states, 2 runs (72 to 85 atoms): 19 to 281 s each on 16 vCPUs (AMD EPYC).", "searches for saddles and their ends with a learned potential, and not DFT (85 atoms): 56 s on one shared H100.", "rev-vdW-DF2 force constants of an adsorbate by finite differences in our DFT code, 3 runs (85 atoms): 441 to 832 s each on 16 vCPUs (AMD EPYC, Intel Xeon)."]}